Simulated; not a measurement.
{"formula": "Ti2Fe2Pt2GaAl", "space_group": "P-4m2", "property": "plasma frequency and Fermi velocity", "method": {"name": "r²SCAN", "program": "The DFT code and BoltzTraP2 26.3.1", "known_error": "In our tests on 28 metals, its plasma frequencies missed the measured ones by 13% in the median and were mostly too high, most of all in the magnets Fe and FeSn, at 1.7 and 2.6 times the measured."}, "notes": ["BoltzTraP2 interpolated the bands from 396 irreducible k-points. The sums over the Fermi surface are at 300 K, without spin–orbit coupling, averaged over magnetic domains. The plasma frequency is Drude's, unscreened. All electrons are taken to have one mean free path λ, which isn't calculated. Correlations that make electrons heavier are left out.", "These are the figures of the magnetic order that is given, and can change much with that order.", "The remaining notes are on the crystal's structure and ground state.", "r²SCAN puts the magnetic metals Cr, Fe and Co too low in energy beside many of their compounds, so one that has been made can seem unstable, most of all where that element is among its competing phases.", "r²SCAN can give a metal moments that are too large, or that the real one lacks, and can choose the wrong order."], "caution": "The crystal's structure or ground state is in some doubt; see the notes after the results.", "structure": {"cell": {"a": 4.293, "c": 6.058}, "sites": [["Ti", "1a", 0, 0, 0], ["Ti", "1c", 0.5, 0.5, 0.5], ["Fe", "2g", 0, 0.5, 0.2476], ["Pt", "2g", 0, 0.5, 0.7448], ["Ga", "1b", 0.5, 0.5, 0], ["Al", "1d", 0, 0, 0.5]], "relaxed_in": "r²SCAN", "starting_structure": "a calculated one from the Open Quantum Materials Database"}, "values": {"plasma_frequency_eV": 2.93, "rms_fermi_velocity_1e5_m_per_s": 3.78, "resistivity_times_mean_free_path_1e-16_ohm_m2": 22.4, "lowest_plasma_frequency_eV": 2.89, "highest_plasma_frequency_eV": 3.01, "resistivity_times_mean_free_path_along_best_axis_1e-16_ohm_m2": 21.5, "resistivity_times_mean_free_path_along_worst_axis_1e-16_ohm_m2": 22.9}, "ground_state": {"method": "r²SCAN", "program": "dft", "energy_above_hull_meV_per_atom": 22, "magnetic_order": "antiferromagnetic"}, "notes_on_the_results": {"notes": ["The plasma frequency is 2.89 eV in the ab plane and 3.01 along c, with a root mean square of 2.93. On their own k-mesh, these sums have 0.32 states per eV and atom at the Fermi level.", "The resistivity times λ is 22.9 × 10⁻¹⁶ Ω m² in the ab plane and 21.5 along c, with a harmonic mean of 22.4.", "The remaining notes are on the crystal's structure and ground state.", "In its magnetic order, a distortion strains the crystal by up to 0.3%, which is averaged out in the structure that is given."]}, "run_times": {"this_property": ["r²SCAN single point with band energies, 5 runs (16 atoms, 392 k-points, spin-polarised): from 52 s (bands at 75 k-points) to 2.1 min (bands at 396 k-points) on 16 vCPUs, summing to 8.2 min.", "BoltzTraP2, band interpolation and Boltzmann transport, 3 runs (16 atoms, 18 bands): from 4 s (75 irreducible k-points) to 5 s (396 irreducible k-points) on 4 vCPUs (Intel Xeon), summing to 14 s.", "Together these used 2.2 vCPU-hours."]}}